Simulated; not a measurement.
{"formula": "Mn2Ni9As", "space_group": "P4/mmm", "property": "optical response and colour of a metal", "method": {"name": "r²SCAN", "program": "dft", "known_error": "In our tests on 21 metals, its reflectance near 633 nm missed the measured one by 4 percentage points in the median, but by 19 to 28 in copper, TiN and AuAl₂, and in an earlier test by 38 in VN."}, "notes": ["The spectrum is that of independent particles, without local fields or spin–orbit coupling. The free electrons' damping isn't calculated, but taken as 0.1 eV. The transitions between bands are smeared by 0.1 eV, and their lifetimes, which would smooth peaks and dips, are left out.", "A reflectance is a flat surface's at normal incidence, and the colour is that of its mirror reflection in daylight. They and ε are means over polarisations. The film is free-standing and has that mean ε, and the sunlight is AM1.5G. The sphere is far smaller than the wavelength, and a value for a range is a mean over photon energy.", "These are the figures of the magnetic order that is given, and can change much with that order. The plasma energy and colour can be far off if the moments are false.", "The lowest plasmon is taken as the first energy at which ε₁ rises through zero with an ε₂ under 2, or under 5 if that zero is sharp. The strongest peak of energy loss can lie far higher. Over 8 eV ε₁ often grazes zero, so the plasmon can be many eV wide, and another zero could have counted. Its energy hasn't been tested against measurement.", "The remaining notes are on the crystal's structure and ground state.", "r²SCAN can give a metal moments that are too large, or that the real one lacks, and can choose the wrong order."], "values": {"unscreened_plasma_energy_of_free_electrons_eV": 4.31, "least_unscreened_plasma_energy_over_polarisations_eV": 4.09, "polarisation_of_plasmon_and_onset": "none, as they are those of the mean ε", "lowest_plasmon_eV": 13.33, "interband_onset_eV": null, "reflectance_percent": {"450 nm": 58, "550 nm": 61, "633 nm": 62, "650 nm": 62}, "permittivity_at_633_nm": {"ε1": -4.3, "ε2": 28}, "interband_ε2": {"0.5 eV": 49, "0.75 eV": 40, "1 eV": 40, "1.25 eV": 37, "1.5 eV": 34, "2 eV": 27, "3 eV": 16, "5 eV": 6.5}, "plasmonic_quality_−ε1/ε2_at_633_nm": 0.16, "colour_CIELAB": {"L*": 83, "a*": -2, "b*": 3, "C*": 3}, "sunlight_absorbed_by_an_opaque_piece_percent": 37, "daylight_through_a_10_nm_film_percent": 17, "width_of_hyperbolic_range_eV": 0.0, "absorption_of_a_small_sphere_in_water_um2_per_um3": {"400 to 700 nm": 13, "700 to 1350 nm": 4.0}, "mean_interband_ε2_from_800_to_2500_nm": 39}, "structure": {"cell": {"a": 3.554, "c": 10.647}, "sites": [["Mn", "2g", 0, 0, 0.3354], ["Ni", "1c", 0.5, 0.5, 0], ["Ni", "2e", 0, 0.5, 0.5], ["Ni", "2h", 0.5, 0.5, 0.3322], ["Ni", "4i", 0, 0.5, 0.1666], ["As", "1a", 0, 0, 0]], "relaxed_in": "r²SCAN", "starting_structure": "a calculated one from the Alexandria database"}, "ground_state": {"method": "r²SCAN", "program": "dft", "energy_above_hull_meV_per_atom": 14, "magnetic_order": "ferromagnetic"}, "notes_on_the_results": {"notes": ["The free electrons' plasma energy is 4.31 eV (4.4 across c and 4.1 along c). The mean ε₁ first rises through zero at 1.05 eV, but with an ε₂ of 41 that is too damped to count as a plasmon. The lowest zero that is sharp, or has little loss, is the plasmon at 13.33 eV.", "The mean ε₂ of the transitions between bands is already over 1 at 0.3 eV, the lowest energy that is looked at, so no onset is given. A clear window, in which it stays under 1 just above the plasmon, is looked for only where the plasmon lies under 5 eV.", "At 633 nm, depending on the polarisation, it reflects 61% across c and 65% along c, a contrast of 4 points.", "The absorption of a small sphere of it in water has no strong, clear peak between 0.5 and 5 eV, but rises to 72 μm² per μm³ by 5 eV. The sphere's plasmon needs ε₁ near −3.5 and a small ε₂.", "From 0.77 eV to 1.36 eV, ε₁ is negative for one polarisation and positive for another, and that is the widest of several such stretches. But to count as hyperbolic it has to be larger in size than ε₂ in both, and no such range is 0.05 eV wide. Within that stretch it comes nearest at 0.97 eV, where ε is −6.7 + 40i across c and 7.3 + 47i along c."]}, "run_times": {"this_property": ["r²SCAN single point with independent-particle optics (12 atoms, 726 k-points, 363-point k-mesh for the optics, 211 bands, k·p interpolation between the k-points, spin-polarised): 2.0 min on 16 vCPUs (AMD EPYC)."]}}